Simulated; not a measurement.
{"formula": "C22H12S", "space_group": "P2_1", "property": "band gap", "method": {"name": "HSE06, without phonons or spin–orbit coupling, but for the values that name the coupling", "program": "dft", "known_error": ""}, "notes": ["HSE06's band edges were sought on its k-mesh, at points where the ground state's bands lie at or near their edges, and where its own levels pointed to a narrower gap. So a place that symmetry doesn't fix is usually taken from those bands, and is only rough.", "Coordinates of k are in the reciprocal axes of the conventional cell."], "values": {"band_gap_eV": 2.49, "gap_type": "indirect", "valence_top_at": "near k = (0.4, 0.2, 0.17)", "conduction_bottom_at": "zone-boundary point k = (0, 0.5, 0.5)", "least_direct_gap_eV": 2.6, "least_direct_gap_at": "zone-boundary point k = (0, 0.5, 0.5)", "band_gap_with_spin_orbit_eV": 2.49}, "structure": {"cell": {"a": 8.196, "b": 3.794, "c": 21.163, "beta": 91.56}, "sites": [["C", "2a", 0.0249, -0.008, 0.0786], ["C", "2a", 0.0308, 0.7628, 0.7989], ["C", "2a", 0.0583, 0.8996, 0.737], ["C", "2a", 0.0752, 0.3996, 0.3062], ["C", "2a", 0.1253, 0.1326, 0.1846], ["C", "2a", 0.1336, 0.6159, 0.9066], ["C", "2a", 0.1343, 0.1921, 0.6098], ["C", "2a", 0.1489, 0, 0.1225], ["C", "2a", 0.1595, 0.7528, 0.8451], ["C", "2a", 0.1717, 0.3244, 0.5502], ["C", "2a", 0.2185, 0.029, 0.7219], ["C", "2a", 0.2281, 0.2705, 0.2896], ["C", "2a", 0.2527, 0.1383, 0.23], ["C", "2a", 0.2526, 0.1734, 0.659], ["C", "2a", 0.2647, 0.6039, 0.9505], ["C", "2a", 0.3162, 0.8784, 0.8294], ["C", "2a", 0.3266, 0.4456, 0.5381], ["C", "2a", 0.3398, 0.0123, 0.7678], ["C", "2a", 0.4087, 0.3003, 0.6448], ["C", "2a", 0.4178, 0.725, 0.9344], ["C", "2a", 0.4435, 0.8635, 0.8748], ["C", "2a", 0.4459, 0.4344, 0.5862], ["H", "2a", 0.0444, 0.8892, 0.0316], ["H", "2a", 0.0772, 0.3306, 0.5133], ["H", "2a", 0.2449, 0.4921, 0.9969], ["H", "2a", 0.2693, 0.9044, 0.111], ["H", "2a", 0.3274, 0.276, 0.3245], ["H", "2a", 0.3718, 0.0395, 0.2176], ["H", "2a", 0.354, 0.5497, 0.4919], ["H", "2a", 0.4318, 0.0304, 0.4221], ["H", "2a", 0.4617, 0.103, 0.7582], ["H", "2a", 0.4369, 0.4604, 0.1373], ["H", "2a", 0.5046, 0.2953, 0.681], ["H", "2a", 0.5186, 0.7084, 0.9685], ["S", "2a", 0.0671, 0.5558, 0.3832]], "relaxed_in": "r²SCAN+rVV10", "starting_structure": "a measured one from the Crystallography Open Database"}, "ground_state": {"method": "r²SCAN+rVV10", "program": "dft", "energy_above_hull_meV_per_atom": 143, "band_gap_eV": 2.01, "magnetic_order": "none"}, "notes_on_the_results": {"notes": ["Spin–orbit coupling doesn't change the gap in r²SCAN on this structure, and so is taken not to change HSE06's.", "The remaining notes are on the crystal's structure and ground state.", "Its volume ends 6% smaller than in the measured structure from which it began. The calculation leaves out thermal and zero-point expansion."]}, "run_times": {"this_property": ["HSE06 single point with band energies (70 atoms, 18 k-points, bands at 7 k-points): 2.0 min on 32 vCPUs (Intel Xeon).", "r²SCAN single point, 2 runs (70 atoms): 9 s (18 k-points) and 22 s (64 k-points) on 16 vCPUs (AMD EPYC).", "r²SCAN single point with band energies, 2 runs (70 atoms, 18 k-points): 20 s (bands at 29 k-points) and 46 s (bands at 67 k-points) on 16 vCPUs (AMD EPYC).", "r²SCAN+SOC single point with band energies (70 atoms, 18 k-points, with a search for the band edges over many further k-points): 3.1 min on 16 vCPUs (Intel Xeon).", "Together these used 2.3 vCPU-hours.", "Of these, the runs added for a study of the band edges with spin–orbit coupling (methods run: r²SCAN, r²SCAN+SOC) used 75 vCPU-minutes.", "A calculation may also rest on runs that weren't added for it."]}}